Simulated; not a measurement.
{"formula": "CsAgPuBr5", "space_group": "C2/c", "property": "relaxed structure and formation energy", "method": {"name": "r²SCAN+rVV10", "program": "dft", "known_error": "On compounds of Pa to Cm in our tests, with or without rVV10, it missed over 50 measured formation enthalpies by 0.07 to 0.08 eV per atom and 147 volumes by 2.2% on average."}, "notes": ["A learned potential took the relaxation's first steps, and DFT finished it. No distortion of lower symmetry was looked for, except any that an order of spins or orbitals brings, so the crystal may be unstable against one.", "The values with spin–orbit coupling rest on a further run, with no atom moved and the spins started along c. All the others leave it out. With Pa to Cm we haven't tested the coupling's effect on the formation energy against measurement, and it can differ much between functionals and between programs.", "The hull is built from a list of measured and predicted phases of these elements, in the same method. Most of those were relaxed by a learned potential and then loosely by DFT, which in a few left the potential's cell as it was.", "In our tests the cohesive energies of 22 transition metals missed by 0.4 eV per atom on average, and a compound carries its elements' errors in proportion.", "In our tests the cohesive energies of Th to Cm missed by up to 1 eV per atom.", "The density takes Pu's mass number as 244.", "A label such as Br1 counts that element's sites, in the structure's order.", "The formation energy is relative to bcc Cs, fcc Ag, distorted δ-Pu (not its usual form, antiferromagnetic in r²SCAN+rVV10, unlike the real metal) and solid Br₂.", "Our list of phases has no other structure of this formula, so none was compared.", "A partly filled 5f shell has several states in r²SCAN, and a calculation can end in one that is up to 0.1 eV per atom above the lowest, with another gap and another ranking of the magnetic orders.", "The moments on plutonium are the spins alone, without the orbital moment, which opposes the spin and is usually as large or larger. The real moments on plutonium, and their order, may be quite different, or they may vanish. With five 5f electrons plutonium's real moment is about 1 μB at most, and with six it is zero, so a larger spin here doesn't mean a larger real moment.", "Plutonium has no stable isotope, so this crystal is radioactive.", "With spin–orbit coupling a gap in r²SCAN+rVV10 is usually too narrow, so it needn't be nearer the real one than the gap without.", "r²SCAN+rVV10 can choose the wrong magnetic order, or give one to a crystal that really has none."], "caution": "Some of these results are doubtful; see the notes after them.", "structure": {"cell": {"a": 9.244, "b": 12.735, "c": 10.661, "beta": 108.7}, "sites": [["Cs", "4e", 0, 0.3613, 0.25], ["Ag", "4e", 0, 0.6816, 0.25], ["Pu", "4a", 0, 0, 0], ["Br", "4e", 0, 0.0835, 0.25], ["Br", "8f", 0.1134, 0.2039, 0.5932], ["Br", "8f", 0.1946, 0.4254, 0.9575]], "relaxed_in": "r²SCAN+rVV10", "before_relaxation": {"source": "a calculated one from the Alexandria database", "space_group": "C2/c", "cell": {"a": 9.645, "b": 13.253, "c": 10.988, "beta": 111.47}, "sites": [["Cs", "4e", 0, 0.3441, 0.25], ["Ag", "4e", 0, 0.6903, 0.25], ["Pu", "4a", 0, 0, 0], ["Br", "4e", 0, 0.0665, 0.25], ["Br", "8f", 0.099, 0.2014, 0.5889], ["Br", "8f", 0.1972, 0.4348, 0.9334]]}}, "values": {"formation_energy_eV_per_atom": -1.56, "energy_above_hull_meV_per_atom": 63, "cohesive_energy_eV_per_atom": 3.44, "band_gap_eV": 1.03, "gap_is_direct": true, "least_direct_gap_eV": 1.03, "density_g_per_cm3": 4.94, "volume_Å3_per_atom": 37.15, "magnetic_order": "ferromagnetic", "kind_of_order_is_decided_in_this_method": false, "net_moment_μB_per_formula_unit": 5.0, "formation_energy_with_spin_orbit_eV_per_atom": -1.543, "band_gap_with_spin_orbit_eV": 0.9, "dimensions_of_bonding": 3, "is_polar": false, "nearest_neighbours_Å": {"Ag–Br": 2.67, "Pu–Br": 2.86, "Cs–Br": 3.53}, "neighbours": {"Cs": "9 Br at 3.53 to 4.15 Å and 1 Ag at 4.08 Å", "Ag": "4 Br (2 at 2.67 and 2 at 2.73 Å) [AgBr₄ tetrahedron, angles 93 to 120°]", "Pu": "6 Br (2 at 2.86 and 4 at 2.87 Å) [PuBr₆ octahedron, angles 83 to 97°]", "Br1": "2 Pu at 2.87 Å (137° apart) and 1 Cs at 3.54 Å", "Br2": "1 Ag at 2.67 Å, 1 Pu at 2.86 Å and 2 Cs at 3.53 and 4.01 Å", "Br3": "1 Ag at 2.73 Å, 1 Pu at 2.87 Å and 2 Cs at 3.60 and 4.15 Å"}, "lowest_mixture_of_other_formulas": [{"formula": "CsPu2Br7", "space_group": "Pnma", "share_of_atoms": 0.417, "formation_energy_eV_per_atom": -1.999, "structure_is_by_analogy": true}, {"formula": "Cs2AgPuBr6", "space_group": "Fm-3m", "share_of_atoms": 0.417, "formation_energy_eV_per_atom": -1.722, "structure_is_by_analogy": true}, {"formula": "AgBr", "space_group": "Fm-3m", "share_of_atoms": 0.167, "formation_energy_eV_per_atom": -0.436, "structure_is_from": "the Materials Project"}], "energy_above_that_mixture_meV_per_atom": 63}, "notes_on_the_results": {"notes": ["Through its 4 Br, Ag shares corners with 4 Pu. Through its 6 Br, Pu shares corners with 4 Ag and 2 Pu (Pu–Br–Pu 137°). That count leaves out Cs.", "The magnetic order is undecided, since the lowest states are too close to rank with confidence.", "The band gap is direct, at the zone-boundary point k = (0, 1, 0). Both edges of the gap belong to the majority spin. The valence bands are as high at the zone-boundary point k = (0.5, 0.5, 0), to within 0.01 eV. r²SCAN puts the filled 5f levels of plutonium too high and the empty ones too low, so the real gap may be much wider than r²SCAN's, as it was by 1.5 to 2 eV in our tests of three dioxides. Here k is in the reciprocal axes of the conventional cell.", "A run with spin–orbit coupling can settle in several states, so it was started both afresh and from the saved density of a run without the coupling. The start from the density gives the values with the coupling, since it ended 14 meV per Pu atom below the fresh start, which had a gap of 0.69 eV. These starts can't rule out a still lower state. Each run that read the density was on the DFT code, and its time includes a repeat of the run that saved it."]}, "run_times": {"relaxation_and_ground_state": ["The learned potential PET-OMat, first guess at the structure, which DFT may not use (16 atoms): 12 s on 4 vCPUs (AMD EPYC).", "r²SCAN+rVV10 single point, 9 runs (spin-polarised): from 39 s (16 atoms, 12 k-points, light settings) to 4.7 min (32 atoms, 9 k-points, light settings) on 16 vCPUs (Intel Xeon), summing to 13 min.", "r²SCAN+rVV10 single point, 2 runs (16 atoms, spin-polarised, light settings): 1.8 min (12 k-points) and 2.0 min (16 k-points) on 4 vCPUs (Intel Xeon).", "r²SCAN+rVV10 relaxation, 5 runs (spin-polarised): from 2.6 min (16 atoms, 18 k-points, 2 steps) to 15 min (16 atoms, 18 k-points, 16 steps) on 16 vCPUs (Intel Xeon), summing to 37 min.", "r²SCAN+rVV10 single point with band energies, 3 runs (16 atoms, spin-polarised): from 84 s (96 k-points, bands at 23 k-points) to 3.6 min (96 k-points, bands at 52 k-points) on 16 vCPUs, summing to 7.1 min.", "r²SCAN+rVV10+SOC single point with band energies, 2 runs (16 atoms, 12 k-points): 5.5 min (bands at 13 k-points) and 14 min (with a search for the band edges over many further k-points) on 16 vCPUs (Intel Xeon).", "r²SCAN+rVV10+SOC single point with band energies, 2 runs (16 atoms, 12 k-points): 14 min (bands at 13 k-points) and 84 min (with a search for the band edges over many further k-points) on 4 vCPUs (Intel Xeon).", "Together these used 27 vCPU-hours."]}}